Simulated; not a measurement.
{"formula": "Cu3(PO4)2·H2O", "space_group": "C2/c", "property": "Bader charges", "method": {"name": "r²SCAN+U (U = 3 eV on Cu), with Bader's analysis of the density", "program": "our DFT code", "known_error": "In our tests on over 100 crystals, our DFT code's and VASP's mean charges of an element differed by 0.01 e in the median, and by about 0.3 e at most, in perchlorates, where our DFT code's match a calculation with all the electrons."}, "notes": ["Sites are numbered by element in the order of the structure's list, and are given only where an element's atoms differ by 0.05 e or more.", "A Bader charge is not an oxidation state: in a salt it's usually smaller, and in an alloy it also counts how the atoms share the space.", "Our own script averages the atoms' charges, and gives any maximum of the density on a bond between two like atoms of a non-metal or metalloid to those atoms.", "The remaining notes are on the crystal's structure and ground state.", "In our tests on ten oxides and oxychlorides of divalent Cu, the gap in r²SCAN with a U missed measured ones by 0.4 eV on average, and was from 1.0 too narrow to 0.4 too wide.", "r²SCAN+U can choose the wrong magnetic order, or give one to a crystal that really has none."], "caution": "The crystal's structure or ground state is in some doubt; see the notes after the results.", "structure": {"cell": {"a": 17.841, "b": 6.198, "c": 12.114, "beta": 103.82}, "sites": [["Cu", "8f", 0.0885, 0.1864, 0.3586], ["Cu", "8f", 0.1133, 0.4136, 0.6775], ["Cu", "8f", 0.2337, 0.0954, 0.8996], ["H", "8f", 0.0308, -0.0087, 0.1369], ["H", "8f", 0.0481, 0.2307, 0.0965], ["P", "8f", 0.0674, 0.322, 0.9032], ["P", "8f", 0.2486, 0.106, 0.6451], ["O", "8f", 0.0187, 0.2624, 0.6235], ["O", "8f", 0.0229, 0.1488, 0.1488], ["O", "8f", 0.0816, 0.4917, 0.3237], ["O", "8f", 0.0964, 0.3827, 0.0273], ["O", "8f", 0.1102, 0.1211, 0.8718], ["O", "8f", 0.1648, 0.1648, 0.626], ["O", "8f", 0.2029, 0.2063, 0.3894], ["O", "8f", 0.2139, 0.4427, 0.2276], ["O", "8f", 0.2425, 0.4048, 0.9257]], "relaxed_in": "r²SCAN+U (U = 3 eV on Cu)", "starting_structure": "a measured one from the Crystallography Open Database"}, "values": {"mean_charges_e": {"Cu": 1.33, "H": 0.65, "P": 3.88, "O": -1.45}, "charges_of_unlike_sites_e": {"O1": -1.49, "O2": -1.26, "O3": -1.45, "O4": -1.53, "O5": -1.47, "O6": -1.5, "O7": -1.44, "O8": -1.46, "O9": -1.47}, "mean_basin_volumes_Å3": {"Cu": 10.1, "H": 1.4, "P": 2.7, "O": 13.8}}, "ground_state": {"method": "r²SCAN+U", "program": "our DFT code", "energy_above_hull_meV_per_atom": 0, "magnetic_order": "antiferromagnetic"}, "notes_on_the_results": {"notes": ["The remaining notes are on the crystal's structure and ground state.", "In rougher runs, whose k-points may differ, another magnetic order lies only 2.9 meV per Cu above the one that is given, and has a gap in r²SCAN+U that is about 0.3 eV narrower."]}, "run_times": {"this_property": ["Our DFT code, r²SCAN+U single point with Bader charges (128 atoms, 36 k-points, spin-polarised): 4.0 min on 32 vCPUs (AMD EPYC)."]}}